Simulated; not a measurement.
{"formula": "LiTlZnTe2", "space_group": "C2/m", "property": "relaxed structure and formation energy", "method": {"name": "r²SCAN+rVV10", "program": "our DFT code"}, "notes": ["A learned potential took the relaxation's first steps, and DFT finished it. No distortion of lower symmetry was looked for, except any that an order of spins or orbitals brings, so the crystal may be unstable against one.", "The values with spin–orbit coupling rest on a further run, with no atom moved. All the others leave it out. In our tests on six compounds, our DFT code and VASP differed by 0.01 eV per atom on average in the coupling's effect on the formation energy.", "The hull is built from a list of measured and predicted phases of these elements, in the same method. Most of those were relaxed by a learned potential and then loosely by DFT, which in a few left the potential's cell as it was.", "Without spin–orbit coupling, which lowers free atoms of Tl, Pb, Bi and Po, the cohesive energy is too high.", "A label such as Te1 counts that element's sites, in the structure's order.", "The formation energy is relative to bcc Li, hcp Tl, hcp Zn and trigonal Te.", "Our list of phases has no other structure of this formula, so none was compared.", "The gap in r²SCAN+rVV10 is typically 20 to 30% too narrow, by our tests.", "With spin–orbit coupling a gap in r²SCAN+rVV10 is usually too narrow, so it needn't be nearer the real one than the gap without."], "structure": {"cell": {"a": 14.13, "b": 4.438, "c": 11.156, "beta": 126.27}, "sites": [["Li", "4i", 0.1384, 0, 0.4222], ["Tl", "4i", 0.3326, 0, 0.8671], ["Zn", "4i", 0.4556, 0, 0.3111], ["Te", "4i", 0.0794, 0, 0.845], ["Te", "4i", 0.3301, 0, 0.4176]], "relaxed_in": "r²SCAN+rVV10", "before_relaxation": {"source": "a calculated one from the Alexandria database", "space_group": "C2/m", "cell": {"a": 14.577, "b": 4.499, "c": 11.39, "beta": 126.39}, "sites": [["Li", "4i", 0.1417, 0, 0.4249], ["Tl", "4i", 0.3191, 0, 0.8675], ["Zn", "4i", 0.4579, 0, 0.3162], ["Te", "4i", 0.0737, 0, 0.8381], ["Te", "4i", 0.3303, 0, 0.4177]]}}, "values": {"formation_energy_eV_per_atom": -0.628, "energy_above_hull_meV_per_atom": 42, "cohesive_energy_eV_per_atom": 2.76, "band_gap_eV": 1.57, "gap_is_direct": false, "least_direct_gap_eV": 1.73, "density_g_per_cm3": 6.26, "volume_Å3_per_atom": 28.2, "magnetic_order": "none", "formation_energy_with_spin_orbit_eV_per_atom": -0.595, "band_gap_with_spin_orbit_eV": 1.27, "least_direct_gap_with_spin_orbit_eV": 1.5, "dimensions_of_bonding": 3, "is_polar": false, "nearest_neighbours_Å": {"Zn–Te": 2.65, "Li–Te": 2.72, "Tl–Te": 3.41}, "neighbours": {"Li": "4 Te (2 at 2.72 and 2 at 2.74 Å) and 2 Zn at 3.06 Å [LiTe₄ tetrahedron, angles 103 to 118°]", "Tl": "5 Te (2 at 3.41, 1 at 3.44 and 2 at 3.47 Å)", "Zn": "4 Te (1 at 2.65, 2 at 2.68 and 1 at 2.74 Å) and 2 Li at 3.06 Å [ZnTe₄ tetrahedron, angles 96 to 112°]", "Te1": "2 Zn at 2.68 Å, 1 Li at 2.74 Å and 3 Tl (1 at 3.44 and 2 at 3.47 Å)", "Te2": "2 Zn at 2.65 and 2.74 Å, 3 Li (2 at 2.72 and 1 at 2.74 Å) and 2 Tl at 3.41 Å"}, "shortest_distances_of_other_pairs_Å": {"Li–Li": 3.38, "Zn–Zn": 3.62, "Tl–Tl": 3.82, "Tl–Zn": 3.98}, "lowest_mixture_of_other_formulas": [{"formula": "ZnTe", "space_group": "F-43m", "share_of_atoms": 0.4, "formation_energy_eV_per_atom": -0.534, "structure_is_from": "the Materials Project"}, {"formula": "Li2Te", "space_group": "Fm-3m", "share_of_atoms": 0.3, "formation_energy_eV_per_atom": -1.178, "structure_is_from": "the Materials Project"}, {"formula": "Tl2Te", "space_group": "C2/c", "share_of_atoms": 0.3, "formation_energy_eV_per_atom": -0.342, "structure_is_from": "the Materials Project"}], "energy_above_that_mixture_meV_per_atom": 42}, "notes_on_the_results": {"notes": ["Through its 4 Te, Li shares edges with 2 Li, 1 Tl and 2 Zn, and corners with 2 Li (Li–Te–Li 110°), 7 Tl and 4 Zn. Through its 5 Te, Tl shares edges with 1 Li, 4 Tl and 3 Zn, and corners with 7 Li and 4 Zn. Through its 4 Te, Zn shares edges with 2 Li, 3 Tl and 1 Zn, and corners with 4 Li, 4 Tl and 2 Zn (Zn–Te–Zn 112°).", "No moments survive from a start with parallel spins.", "The band gap is indirect, from Γ to a point near k = (0.83, 0.34, −0.41). The least direct gap lies at a point near k = (0.82, 0, −0.02). Here k is in the reciprocal axes of the conventional cell."], "on_the_method": {"known_error": "On compounds with a large volume per atom in our tests, it missed measured formation enthalpies by 0.06 eV per atom and volumes by 1.7% on average. Its competing phases and elements may have used any of our builds. Put on one zero, their energies agreed within 0.13 meV per atom in nine of ten, but about one magnetic run in fifty ended in another state."}}, "run_times": {"relaxation_and_ground_state": ["The learned potential PET-MAD, first guess at the structure, which DFT may not use (10 atoms): 13 s on 4 vCPUs (AMD EPYC).", "Our DFT code, r²SCAN+rVV10 single point, 2 runs (10 atoms): 9 s (24 k-points) and 22 s (30 k-points, spin-polarised) on 4 vCPUs (Intel Xeon).", "Our DFT code, r²SCAN+rVV10 relaxation, 2 runs (10 atoms): 12 s (30 k-points, 9 steps) and 18 s (180 k-points, 4 steps) on 16 vCPUs.", "Our DFT code, r²SCAN+rVV10 single point with band energies, 3 runs (10 atoms, 30 k-points): from 10 s (bands at 63 k-points) to 14 s (bands at 79 k-points) on 16 vCPUs (Intel Xeon), summing to 36 s.", "Our DFT code, r²SCAN+rVV10+SOC single point with band energies, 2 runs (10 atoms, 24 k-points): 9 s (bands at 11 k-points) and 15 s (with a search for the band edges over many further k-points) on 16 vCPUs (Intel Xeon).", "Together these used 27 vCPU-minutes."]}}